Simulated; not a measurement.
{"formula": "AlH3", "space_group": "Cmcm", "property": "electric field gradients and quadrupole couplings", "method": {"name": "r²SCAN", "program": "dft", "known_error": "In our tests on 74 crystals, 83 quadrupole couplings of various elements lay typically 10% from the measured ones, and within 25% four times in five, though small ones can be far off."}, "notes": ["The gradients are for atoms at rest. Vzz is the tensor's principal value of largest size. A coupling is the size of eQVzz/h, for the isotope's tabulated quadrupole moment Q (Stone, IAEA, INDC(NDS)-0833, 2021). A site's number counts its element's sites in the structure's order.", "Our tests had no ²H.", "The remaining notes are on the crystal's structure and ground state.", "The gap in r²SCAN is typically 20 to 30% too narrow, by our tests."], "structure": {"cell": {"a": 6.475, "b": 11.053, "c": 6.55}, "sites": [["Al", "4a", 0, 0, 0], ["Al", "8d", 0.25, 0.25, 0], ["H", "4c", 0, 0.0436, 0.25], ["H", "8f", 0, 0.2858, 0.0554], ["H", "8g", 0.2064, 0.7143, 0.25], ["H", "16h", 0.1907, 0.1024, 0.5499]], "relaxed_in": "r²SCAN", "starting_structure": "a calculated one from the Materials Project"}, "values": {"sites": {"Al1": {"Vzz_1e21_V_per_m2": 0.143, "asymmetry": 0.02, "Vzz_axis": "towards a neighbouring H", "isotope": "27Al", "quadrupole_coupling_size_MHz": 0.508, "highest_NQR_line_MHz": 0.152}, "Al2": {"Vzz_1e21_V_per_m2": -0.05, "asymmetry": 0.62, "Vzz_axis": "at 45° to the line to its nearest atom, an H", "isotope": "27Al", "quadrupole_coupling_size_MHz": 0.176, "highest_NQR_line_MHz": 0.049}, "H1": {"Vzz_1e21_V_per_m2": 1.4, "asymmetry": 0.11, "isotope": "2H", "quadrupole_coupling_size_MHz": 0.097, "highest_NQR_line_MHz": 0.075}, "H2": {"Vzz_1e21_V_per_m2": 1.37, "asymmetry": 0.13, "isotope": "2H", "quadrupole_coupling_size_MHz": 0.094, "highest_NQR_line_MHz": 0.074}, "H3": {"Vzz_1e21_V_per_m2": 1.39, "asymmetry": 0.1, "isotope": "2H", "quadrupole_coupling_size_MHz": 0.096, "highest_NQR_line_MHz": 0.075}, "H4": {"Vzz_1e21_V_per_m2": 1.32, "asymmetry": 0.16, "isotope": "2H", "quadrupole_coupling_size_MHz": 0.091, "highest_NQR_line_MHz": 0.072}}}, "ground_state": {"method": "r²SCAN", "program": "dft", "energy_above_hull_meV_per_atom": 0, "magnetic_order": "none"}, "notes_on_the_results": {"notes": ["By Löwdin's projections, Al1's p orbital along the axis of Vzz holds 0.52 electrons, and the two across it 0.53 each on average; Al2's p orbital along the axis of Vzz holds 0.54 electrons, and the two across it 0.52 each on average. These counts move charge from anions to cations, so they compare only between sites with like neighbours, and to about 0.03 electron. In our tests an imbalance of under 0.2 electron followed the gradient poorly."]}, "run_times": {"this_property": ["r²SCAN single point with electric field gradients (24 atoms, 180 k-points): 3 s on 16 vCPUs (AMD EPYC).", "r²SCAN single point (24 atoms, 180 k-points): 4 s on 16 vCPUs (AMD EPYC).", "Together these used 1.9 vCPU-minutes."]}}